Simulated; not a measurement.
{"formula": "C8H9NO5S", "space_group": "P-1", "property": "band gap", "method": {"name": "HSE06, without phonons or spin–orbit coupling, but for the values that name the coupling", "program": "dft", "known_error": ""}, "notes": ["Coordinates of k are in the reciprocal axes of the conventional cell."], "structure": {"cell": {"a": 6.933, "b": 7.14, "c": 10.665, "alpha": 78.75, "beta": 72.75, "gamma": 63.72}, "sites": [["C", "2i", 0.0448, 0.2459, 0.3658], ["C", "2i", 0.1317, 0.4086, 0.1535], ["C", "2i", 0.121, 0.5614, 0.5934], ["C", "2i", 0.144, 0.3838, 0.6833], ["C", "2i", 0.1747, 0.2295, 0.2381], ["C", "2i", 0.196, 0.9769, 0.7586], ["C", "2i", 0.2478, 0.9294, 0.8916], ["C", "2i", 0.271, 0.5424, 0.4605], ["H", "2i", 0.017, 0.0577, 0.7702], ["H", "2i", 0.0704, 0.1088, 0.4345], ["H", "2i", 0.1069, 0.227, 0.9033], ["H", "2i", 0.2208, 0.4051, 0.0508], ["H", "2i", 0.2591, 0.8308, 0.713], ["H", "2i", 0.3024, 0.0808, 0.2039], ["H", "2i", 0.3339, 0.6863, 0.2932], ["H", "2i", 0.42, 0.7041, 0.0832], ["H", "2i", 0.4468, 0.5074, 0.8522], ["O", "2i", 0.1867, 0.0866, 0.9601], ["O", "2i", 0.2223, 0.7169, 0.3831], ["O", "2i", 0.3415, 0.7474, 0.935], ["O", "2i", 0.4281, 0.3774, 0.427], ["O", "2i", 0.4906, 0.643, 0.1578], ["N", "2i", 0.0219, 0.404, 0.8078], ["S", "2i", 0.3248, 0.1304, 0.6363]], "relaxed_in": "r²SCAN+rVV10", "starting_structure": "a measured one from the Crystallography Open Database"}, "values": {"band_gap_eV": 3.59, "gap_type": "direct", "valence_top_at": "zone-boundary point k = (0.5, 0.5, 0)", "conduction_bottom_at": "zone-boundary point k = (0.5, 0.5, 0)", "least_direct_gap_eV": 3.59, "band_gap_with_spin_orbit_eV": 3.59}, "ground_state": {"method": "r²SCAN+rVV10", "program": "dft", "energy_above_hull_meV_per_atom": 174, "band_gap_eV": 2.78, "magnetic_order": "none"}, "notes_on_the_results": {"notes": ["Spin–orbit coupling doesn't change the gap in r²SCAN on this structure, and so is taken not to change HSE06's.", "The remaining notes are on the crystal's structure and ground state.", "Its volume ends 8% smaller than in the measured structure from which it began. The calculation leaves out thermal and zero-point expansion."]}, "run_times": {"this_property": ["HSE06 single point with band energies (48 atoms, 24 k-points, bands at 4 k-points): 19 s on 32 vCPUs (AMD EPYC).", "r²SCAN single point, 2 runs (48 atoms): 4 s (24 k-points) and 18 s (90 k-points) on 16 vCPUs.", "r²SCAN single point with band energies, 3 runs (48 atoms, 24 k-points): from 11 s (bands at 38 k-points) to 29 s (bands at 90 k-points) on 16 vCPUs, summing to 55 s.", "r²SCAN+SOC single point with band energies (48 atoms, 24 k-points, with a search for the band edges over many further k-points): 30 s on 16 vCPUs (Intel Xeon).", "Together these used 39 vCPU-minutes.", "Of these, the runs added for a study of the band edges with spin–orbit coupling (methods run: r²SCAN, r²SCAN+SOC) used 29 vCPU-minutes.", "A calculation may also rest on runs that weren't added for it."]}}